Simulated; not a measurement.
{"material": "amorphous SiO₂/largely crystalline HfO₂ with an oxide layer of 50% Nd and 50% Sc", "family": "dipole layers between amorphous silica and largely crystalline hafnia", "design": {"dopant": "Sc", "codopant": "Nd", "share": 50}, "added_cations_1e14_per_cm2": {"Nd": 3.63, "Sc": 3.63}, "method": "Learned potentials made this structure. NEP89 quenched the two films, and PET-MAD relaxed them, and then, with every mass set to 25 u, melted the middle of the stack at 5000 K, held it at 3200 K for 4.5 ps, cooled it to 1400 K in 9 ps and then to 100 K, and relaxed it. r²SCAN in our DFT code at 500 eV (PAW, Γ point, dipole correction) then relaxed it for up to 12 steps, towards 0.12 eV/Å. Atoms tagged 0 stayed where the potentials put them, and those tagged 2 moved as one body. The undoped stacks' and crystalline oxides' values were calculated beforehand in our DFT code, with the same PAW files. A threshold shift is the vacuum step of a blank, which is the same stack with a layer of HfO₂, less this stack's. The learned potential is poor for open 4f shells, so it melted La in place of Nd, and only the DFT relaxation tells the two apart. There Nd is trivalent, with its 4f electrons held in the core, so their levels are left out of the gap.", "check_against_measurements": "This method missed its check: for six elements, differences between mean shifts were 0.32 V off, where 0.25 was allowed and predicting no change gives 0.44. That supports a large change's direction, and not its size. The other quantities are unchecked. No measured shift was compared for Nd. Measured with Sc alone, in other stacks: −0.05 V for a whole film of its oxide, with fixed charge taken out (Adachi et al., ECS Transactions 11(4), 157, 2007).", "limits": "There is no silicon channel, gate metal or fixed charge, and the layer was put at the interface by hand. The potentials have no explicit long-range electrostatics. PET-MAD's energies favour large dipoles more than r²SCAN's do, so it probably exaggerates differences between layers. The slab's free faces can set its gap. The melt's height is fixed by an assumed volume for each oxide, which the added thickness mostly repeats.", "note": "This is one small glass. Its step scatters from glass to glass by 0.6 to 1.2 V, depending on the layer, so only the mean of many is a prediction. A state's shares are as our DFT code divides it among the atoms, and another division would give other shares.", "caution": "Some of these results are doubtful; see the notes after them.", "zero_of_the_shifts": "The blank only adds HfO₂ to HfO₂, which should shift nothing, yet its vacuum step lies 0.26 ± 0.05 V from that of the stack with no layer, for an unknown cause. So the zero of these shifts is unsure by about that much, and those from the blank were mostly more negative than the measured ones.", "threshold_shift_of_all_cells_V": {"mean": -0.433, "standard_error": 0.063, "cells": 128, "mean_from_the_stack_with_no_layer": -0.168}, "r2SCAN": {"vacuum_step_hafnia_less_silica_eV": 0.353, "slab_gap_eV": 3.555, "highest_filled_state_shares": {"O": 0.95, "Si": 0.0, "Hf": 0.04, "Nd": 0.0, "Sc": 0.0}, "lowest_empty_state_shares": {"O": 0.26, "Si": 0.04, "Hf": 0.0, "Nd": 0.0, "Sc": 0.69}, "threshold_shift_V": -1.321, "largest_force_left_eV_per_angstrom": 0.096, "dopants": {"Nd": {"effective_coordination_number": 4.85, "oxygen_bond_angstrom": 2.373, "share_of_its_oxygens_on_Si": 0.47, "share_of_its_oxygens_on_Hf": 0.53}, "Sc": {"effective_coordination_number": 5.35, "oxygen_bond_angstrom": 2.096, "share_of_its_oxygens_on_Si": 0.24, "share_of_its_oxygens_on_Hf": 0.76}}, "Si_O_Si_bridges": 43, "oxygens_on_one_Si": 10, "O_O_bonds": 0}, "structure_from_the_learned_potentials": {"cell_angstrom": [10.5, 10.5, 29.0], "elements": "O O O Si O O Si O O Si Si Si O O Si Si O Si O Si O Si Si Si O O Si O Si O O O Si Si O O Si O O Si O O Si O O O O O O O O O O Si O Si Si O O Si O O O O O O O O Si O O O O Hf Hf O O O O O O O O Hf Hf O O Hf O O O Hf O O O O Hf Hf O O O O Hf O Hf O O O Hf O Hf Hf O O O O O Hf Hf Hf O O O Hf Hf O O Hf O Hf O O O Hf O Hf O O O O Hf O Hf O O O O O O Nd O O Sc O Nd O Nd Sc Nd O Sc Sc O O", "tags": "01101111001111000100001000001101110101111011110100001100111001111000101021211221222121121211111111222211122221221211122112212211122222112112221111111111111111111111", "positions_angstrom": [[9.99, 1.163, 5.419], [7.457, 0.768, 11.519], [1.366, 6.933, 13.404], [6.334, 0.602, 7.209], [9.951, 7.826, 9.395], [7.62, 5.254, 12.9], [8.351, 4.103, 12.015], [1.017, 9.031, 11.436], [8.33, 4.993, 7.911], [7.31, 4.896, 9.176], [10.491, 1.612, 9.292], [4.48, 8.813, 9.941], [7.904, 9.06, 10.31], [0.376, 2.841, 10.297], [10.016, 8.405, 7.8], [2.273, 7.023, 7.029], [2.165, 5.665, 6.131], [7.801, 6.881, 13.008], [5.89, 4.426, 8.495], [10.462, 2.546, 6.208], [2.137, 4.033, 8.2], [7.879, 7.685, 5.986], [3.743, 4.172, 11.801], [8.198, 4.75, 6.295], [9.816, 9.944, 7.299], [5.176, 10.099, 6.657], [4.969, 8.501, 6.879], [7.59, 0.715, 6.19], [8.412, 1.177, 12.863], [7.399, 6.461, 9.725], [8.616, 7.689, 7.423], [7.646, 0.522, 14.108], [0.79, 3.991, 11.307], [8.467, 7.607, 10.133], [2.608, 6.528, 8.554], [7.817, 4.032, 10.466], [9.007, 10.452, 5.974], [4.309, 5.476, 12.605], [3.628, 4.696, 10.251], [7.724, 0.135, 10.021], [10.026, 7.072, 17.682], [3.49, 7.952, 6.434], [4.694, 7.045, 12.55], [8.89, 7.193, 11.709], [9.042, 1.013, 9.637], [2.697, 5.873, 15.464], [8.546, 9.016, 5.222], [9.956, 4.45, 12.105], [6.987, 0.029, 8.574], [0.841, 7.789, 7.078], [8.214, 6.169, 5.452], [1.482, 3.083, 5.847], [4.305, 7.604, 11.082], [2.412, 7.22, 14.607], [6.249, 7.796, 6.141], [5.566, 3.624, 7.096], [2.42, 5.152, 9.328], [5.344, 9.97, 10.622], [1.077, 0.472, 9.569], [2.477, 4.132, 6.615], [10.492, 2.224, 7.791], [8.003, 2.814, 12.904], [2.588, 0.564, 11.871], [2.965, 9.358, 9.722], [8.537, 7.362, 14.306], [5.664, 2.043, 7.409], [4.088, 3.887, 6.468], [4.992, 8.235, 8.468], [1.935, 10.166, 10.706], [6.736, 4.058, 6.048], [1.141, 5.374, 10.402], [9.41, 3.754, 5.865], [3.539, 0.394, 21.764], [9.046, 0.349, 19.76], [2.126, 5.651, 22.249], [4.833, 2.264, 19.464], [1.886, 0.248, 17.84], [8.747, 2.152, 23.729], [8.749, 9.148, 23.73], [2.316, 5.58, 20.116], [1.011, 0.401, 21.964], [6.262, 3.902, 21.964], [0.689, 9.152, 23.776], [6.277, 5.742, 18.296], [10.043, 0.4, 23.356], [7.582, 7.505, 18.303], [9.732, 9.26, 16.327], [2.127, 9.151, 22.249], [10.295, 4.023, 17.913], [8.748, 5.652, 23.731], [7.698, 0.322, 18.25], [9.012, 3.892, 19.543], [7.681, 2.116, 20.108], [5.035, 4.253, 17.301], [2.076, 8.518, 15.559], [6.872, 1.88, 16.38], [3.395, 4.088, 16.05], [6.463, 2.05, 18.356], [8.79, 7.395, 21.772], [3.497, 9.148, 23.722], [8.791, 0.396, 21.773], [0.688, 2.152, 23.777], [0.872, 8.897, 17.607], [2.345, 9.228, 20.12], [8.379, 7.646, 16.343], [6.263, 0.403, 21.964], [3.537, 3.898, 21.766], [1.009, 3.901, 21.961], [4.79, 7.401, 23.351], [10.133, 5.637, 19.921], [7.379, 9.152, 22.257], [2.125, 2.152, 22.249], [7.69, 9.133, 20.197], [5.936, 2.151, 23.777], [5.073, 7.567, 17.992], [7.623, 5.67, 20.027], [10.135, 1.934, 19.28], [4.79, 0.4, 23.349], [10.043, 3.9, 23.355], [0.841, 2.273, 17.554], [2.392, 2.104, 20.104], [1.012, 7.4, 21.963], [6.264, 7.402, 21.966], [3.604, 3.908, 19.648], [4.79, 3.9, 23.35], [5.937, 5.65, 23.778], [7.159, 5.951, 16.326], [6.268, 9.148, 18.645], [2.394, 3.959, 17.975], [7.377, 2.152, 22.256], [3.495, 2.149, 23.72], [3.497, 5.652, 23.721], [0.69, 5.65, 23.776], [10.042, 7.4, 23.355], [2.022, 2.588, 15.785], [9.055, 7.332, 19.669], [3.539, 7.396, 21.764], [4.836, 5.531, 19.676], [10.139, 9.191, 19.266], [8.788, 3.899, 21.773], [7.378, 5.652, 22.258], [5.937, 9.153, 23.777], [3.445, 0.335, 19.577], [2.11, 7.425, 18.152], [9.997, 1.041, 12.866], [4.682, 3.551, 14.708], [4.958, 0.174, 17.912], [6.941, 9.115, 16.34], [7.442, 3.869, 18.226], [4.931, 0.821, 12.491], [2.134, 3.784, 12.198], [10.086, 1.462, 16.262], [0.581, 7.247, 11.705], [3.722, 0.323, 14.455], [4.454, 9.406, 15.948], [4.859, 9.248, 20.007], [6.767, 3.87, 15.322], [1.045, 5.643, 18.472], [1.431, 0.854, 14.267], [3.882, 7.697, 13.84], [3.605, 7.462, 19.643], [8.291, 0.375, 16.078], [6.282, 7.417, 12.794], [4.703, 2.937, 11.873]]}, "structure_after_r2SCAN": {"cell_angstrom": [10.5, 10.5, 29.0], "elements": "O O O Si O O Si O O Si Si Si O O Si Si O Si O Si O Si Si Si O O Si O Si O O O Si Si O O Si O O Si O O Si O O O O O O O O O O Si O Si Si O O Si O O O O O O O O Si O O O O Hf Hf O O O O O O O O Hf Hf O O Hf O O O Hf O O O O Hf Hf O O O O Hf O Hf O O O Hf O Hf Hf O O O O O Hf Hf Hf O O O Hf Hf O O Hf O Hf O O O Hf O Hf O O O O Hf O Hf O O O O O O Nd O O Sc O Nd O Nd Sc Nd O Sc Sc O O", "tags": "01101111001111000100001000001101110101111011110100001100111001111000101021211221222121121211111111222211122221221211122112212211122222112112221111111111111111111111", "positions_angstrom": [[9.99, 1.163, 5.419], [7.374, 0.831, 11.322], [1.405, 6.694, 13.016], [6.334, 0.602, 7.209], [9.962, 7.793, 9.361], [7.664, 5.087, 12.829], [8.43, 3.954, 11.964], [0.944, 9.078, 11.448], [8.33, 4.993, 7.911], [7.31, 4.896, 9.176], [10.576, 1.555, 9.261], [4.446, 8.678, 9.968], [7.955, 9.043, 10.281], [0.502, 2.739, 10.278], [10.016, 8.405, 7.8], [2.273, 7.023, 7.029], [2.165, 5.665, 6.131], [7.852, 6.706, 12.84], [5.89, 4.426, 8.495], [10.462, 2.546, 6.208], [2.137, 4.033, 8.2], [7.879, 7.685, 5.986], [3.879, 3.994, 11.63], [8.198, 4.75, 6.295], [9.816, 9.944, 7.299], [5.176, 10.099, 6.657], [4.969, 8.501, 6.879], [7.59, 0.715, 6.19], [8.366, 1.009, 12.67], [7.314, 6.476, 9.643], [8.616, 7.689, 7.423], [7.529, 0.214, 13.765], [0.885, 3.902, 11.293], [8.435, 7.569, 10.05], [2.608, 6.528, 8.554], [7.902, 4.011, 10.41], [9.007, 10.452, 5.974], [4.615, 5.196, 12.473], [3.668, 4.727, 10.18], [7.798, 0.114, 9.949], [9.912, 6.66, 17.286], [3.49, 7.952, 6.434], [4.796, 6.797, 12.39], [8.903, 7.004, 11.53], [9.136, 0.938, 9.581], [2.577, 5.458, 15.014], [8.546, 9.016, 5.222], [10.029, 4.254, 12.1], [6.987, 0.029, 8.574], [0.841, 7.789, 7.078], [8.214, 6.169, 5.452], [1.482, 3.083, 5.847], [4.332, 7.346, 10.95], [2.378, 6.884, 14.289], [6.249, 7.796, 6.141], [5.566, 3.624, 7.096], [2.43, 5.146, 9.318], [5.257, 9.795, 10.729], [1.149, 0.38, 9.415], [2.477, 4.132, 6.615], [10.492, 2.224, 7.791], [8.033, 2.663, 12.846], [2.556, 0.568, 11.754], [2.907, 9.162, 9.749], [8.709, 7.244, 14.026], [5.664, 2.043, 7.409], [4.088, 3.887, 6.468], [4.992, 8.235, 8.468], [1.921, 10.111, 10.643], [6.736, 4.058, 6.048], [1.131, 5.296, 10.354], [9.41, 3.754, 5.865], [3.33, -0.038, 21.255], [8.886, -0.074, 19.281], [1.917, 5.219, 21.74], [4.635, 1.907, 18.884], [1.783, -0.116, 17.381], [8.538, 1.72, 23.219], [8.54, 8.716, 23.22], [2.123, 5.138, 19.619], [0.802, -0.03, 21.454], [6.053, 3.471, 21.455], [0.48, 8.72, 23.266], [6.133, 5.352, 17.769], [9.834, -0.031, 22.846], [7.424, 7.094, 17.879], [9.652, 8.942, 16.108], [1.918, 8.719, 21.74], [10.135, 3.605, 17.434], [8.539, 5.221, 23.222], [7.553, -0.092, 17.77], [8.821, 3.469, 19.047], [7.492, 1.697, 19.606], [4.932, 3.99, 16.592], [2.023, 8.173, 15.226], [6.786, 1.539, 15.924], [3.257, 3.64, 15.486], [6.309, 1.614, 17.865], [8.581, 6.964, 21.262], [3.288, 8.717, 23.213], [8.582, -0.035, 21.263], [0.48, 1.72, 23.267], [0.808, 8.516, 17.361], [2.12, 8.813, 19.518], [8.329, 7.302, 16.004], [6.054, -0.028, 21.454], [3.329, 3.466, 21.256], [0.801, 3.469, 21.452], [4.582, 6.969, 22.841], [9.959, 5.179, 19.455], [7.17, 8.72, 21.747], [1.916, 1.72, 21.739], [7.496, 8.742, 19.712], [5.728, 1.72, 23.268], [4.925, 7.173, 17.486], [7.442, 5.232, 19.529], [9.954, 1.513, 18.789], [4.581, -0.032, 22.84], [9.834, 3.469, 22.846], [0.724, 1.887, 17.105], [2.191, 1.688, 19.577], [0.803, 6.968, 21.453], [6.055, 6.971, 21.456], [3.385, 3.489, 19.174], [4.582, 3.469, 22.84], [5.728, 5.219, 23.268], [7.124, 5.608, 15.83], [6.121, 8.74, 18.182], [2.272, 3.541, 17.433], [7.168, 1.72, 21.746], [3.287, 1.717, 23.21], [3.288, 5.22, 23.211], [0.481, 5.218, 23.266], [9.834, 6.968, 22.845], [1.874, 2.155, 15.303], [8.904, 6.875, 19.226], [3.331, 6.965, 21.255], [4.65, 5.083, 19.09], [9.971, 8.744, 18.925], [8.579, 3.468, 21.263], [7.169, 5.22, 21.748], [5.728, 8.722, 23.267], [3.28, -0.067, 19.057], [1.992, 6.943, 17.678], [9.928, 0.801, 12.607], [4.516, 2.952, 14.138], [4.844, -0.204, 17.454], [6.821, 8.724, 15.912], [7.256, 3.469, 17.714], [4.866, 0.803, 12.44], [2.271, 3.718, 12.107], [9.994, 1.061, 15.807], [0.566, 7.234, 11.43], [3.656, -0.041, 14.179], [4.41, 8.978, 15.55], [4.656, 8.817, 19.498], [6.588, 3.552, 14.926], [0.877, 5.205, 17.974], [1.34, 0.342, 13.99], [3.904, 7.359, 13.652], [3.467, 7.006, 19.12], [8.206, 0.007, 15.699], [6.35, 7.27, 12.638], [4.781, 2.746, 11.382]]}, "notes_on_the_results": {"known_limit": "Where our DFT code holds a lanthanide's 4f shell in the core, it uses pslibrary's PAW files with an added f projector. That projector was set by agreement with VASP, so a repeat in VASP isn't wholly independent. "}, "run_times": ["melt and quench of 2 cells with the learned potential PET-MAD, 64 runs (164 atoms): 2,202 to 6,378 s each on 4 vCPUs (AMD EPYC, Intel Xeon).", "r²SCAN relaxation in our DFT code, 128 runs (164 atoms): 132 to 704 s each on 16 vCPUs (AMD EPYC, Intel Xeon).", "HSE06 single point in our DFT code, 4 runs (164 atoms): 435 to 778 s each on 16 vCPUs (AMD EPYC)."]}